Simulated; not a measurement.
{"formula": "IrO2", "space_group": "P4_2/mnm", "property": "dilute substitutional solute", "of": {"solute": "Ge"}, "method": {"name": "r²SCAN supercell, relaxed in a fixed cell and corrected for its strain", "program": "dft", "known_error": "In pure non-magnetic metals, plain r²SCAN missed 22 measured heats of solution by 0.13 eV on average and up to 0.5, 32 changes of volume by 0.6 Å³ and up to 3.8, with transition metals' the worst, and 18 bindings with a vacancy by 0.07 eV and up to 0.2, and all three heats at saturation were 0.3 to 0.7 eV too high; no compound was checked."}, "notes": ["One atom of Ge took the place of one of Ir or O in a supercell of 72 atoms that repeats every 9.5 Å, and the atoms were relaxed in the fixed cell. Each of two unlike sites was calculated.", "No site between the atoms was calculated. Each relaxation kept its starting symmetry, so a lower form with less would have been missed. Zero-point motion and the entropy of vibrations are left out.", "The values leave out spin–orbit coupling."], "structure": {"cell": {"a": 4.487, "c": 3.162}, "sites": [["Ir", "2a", 0, 0, 0], ["O", "4f", 0.3087, 0.3087, 0]], "relaxed_in": "r²SCAN", "starting_structure": "a measured one from the Crystallography Open Database"}, "values": {"replaces": "Ir", "heat_of_solution_from_its_element_eV": -2.8, "chemical_potential_of_the_replaced_atom_for_that_heat_from_its_element_eV": -0.65, "heat_of_solution_at_saturation_eV": 0.45, "change_of_volume_Å3_per_solute_atom": -3.5}, "ground_state": {"method": "r²SCAN", "program": "dft", "energy_above_hull_meV_per_atom": 0, "magnetic_order": "none"}, "notes_on_the_results": {"notes": ["Its heat of solution on Ir is −2.80 eV, counted from Ge (space group Fd-3m), so dissolving it gives off heat. That is for the growth of the host that favours the solute most, with a chemical potential, counted from the element at 0 K, of −0.65 eV for Ir, in equilibrium with O₂ gas at 1000 K and 1 bar. It would be 4.11 eV on O, in the growth that favours each. At saturation the heat on Ir is 0.45 eV, with chemical potentials, counted from the elements at 0 K, of −2.61 eV for Ge and 0.00 eV for Ir, in equilibrium with solid GeO₂ from the Materials Project. The higher that is, the less dissolves.", "Relaxing moves the nearest atoms: 6 O by 0.06 Å inwards on average. By the cell's stress and the host's bulk modulus, each atom of Ge would shrink the crystal by 3.5 Å³, or 33% of a mean atom's volume. For the fixed cell's strain, 0.01 eV has been taken off its energy there. No moment was put on the solute."]}, "run_times": {"this_property": ["Choice of a supercell: 2 s on 16 vCPUs (AMD EPYC).", "r²SCAN single point, 7 runs: from 12 s (6 atoms, 2,160 k-points) to 4.6 min (72 atoms, 180 k-points) on 16 vCPUs (AMD EPYC), summing to 12 min.", "r²SCAN relaxation in a fixed cell, 4 runs (72 atoms, 3×3×3 k-mesh): from 40 s to 76 s (both of those: 5 steps) on 16 vCPUs (AMD EPYC), summing to 3.7 min.", "Together these used 4.2 vCPU-hours.", "Its runs, timed or not, include those on the perfect crystal, but not any shared ones behind its elements' energies and its competing phases."]}}